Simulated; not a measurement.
{"material": "monolayer arsenene on NbC(100)", "family": "contacts to monolayer semiconductors", "design": {"channel": "arsenene", "contact": "NbC", "face": null}, "system": "monolayer arsenene on NbC(100)", "channel": "arsenene", "contact": "NbC", "contact_structure": "rock salt", "contact_face": "(100)", "method": "One unstrained sheet on a slab of the contact, relaxed in r²SCAN+rVV10 by our DFT code, with 0.1 eV of Gaussian smearing, from a structure that the learned potential PET-MAD had chosen and relaxed. The free sheet's HSE06 band edges, with spin–orbit shifts from r²SCAN in VASP, are placed by the electrostatic potential at the sheet's innermost atoms. The values are the cells' weighted mean.", "check_against_measurements": {"summary": "Against published spectra of 18 monolayers on clean conductors (such as those of Bruix et al.), hole barriers were 0.20 eV off (root mean square, and 0.64 at worst), and the change from one channel to another 0.13 eV off, while three monolayer transistors' electron barriers (Xing et al. and Liu et al.) were 0.16 to 0.63 eV under the calculated ones. The change from one contact to another is much less sure: in those spectra it was 0.23 eV off, no better than predicting no change (0.20), and in devices, mostly of thicker flakes that were calculated as one sheet, it was 0.34 eV off against 0.42, a gain that rests on one laboratory's series, with only 5 of 14 large calculated changes measured at half their size or more. One more measured contact gave no result, as its relaxation didn't settle. A later comparison, with one spectrum each of MoSSe, WSSe, PtTe₂, phosphorene, arsenene and PbI₂ (such as that of Sakano et al.), was worse: their hole barriers were 0.38 eV off (0.73 for phosphorene), and a change of channel 0.41 eV, against 0.73 for predicting none. Beyond those, only the dichalcogenides of Mo and W, PtSe₂, InSe and GaSe were compared. The other properties, the metallic compounds and most of the other contacts weren't.", "properties": {"electron barrier": {"bar": "missed, with an error of 0.23 eV in a change of contact in spectra, against 0.20 for predicting no change, though it met the bar in devices and, over all the spectra, for a change of channel", "least_change_taken_as_resolved": "0.45 eV"}, "hole barrier": {"bar": "missed, with an error of 0.23 eV in a change of contact in spectra, against 0.20 for predicting no change, though it met the bar in devices and, over all the spectra, for a change of channel", "least_change_taken_as_resolved": "0.45 eV"}}, "failed": {"a barrier's change between two contacts, against spectra": "an error in a change of 0.23 eV, against a bar of 0.40 and 0.20 for predicting no change, though it beat that against devices"}}, "limits": "This is an ideal, clean and static contact to an undoped sheet, unlike a metal that is evaporated straight onto one. The free sheet's edges are moved rigidly, which leaves out the contact's screening of the gap and the mixing of their states. Barriers read from transistors can be far lower. Only pure Fe, Co and Ni have spin, and no charge density wave is looked for, though a contact's free top layer can relax into one. The sheet can shift one thin slab's work function by up to about 0.3 eV.", "caution": "Some of these results are doubtful; see the notes after them.", "definitions": "The electron barrier is the sheet's conduction edge less the Fermi level, and the hole barrier the Fermi level less its valence edge. The spacing is between the two facing planes of atoms. The work of separation parts the two without letting either relax.", "free_sheet": {"structure": "buckled honeycomb", "lattice_A": [3.559, 3.559], "ionisation_energy_eV": 5.683, "electron_affinity_eV": 3.578}, "values": {"electron_barrier_eV": 0.289, "hole_barrier_eV": 1.815, "work_function_of_slab_underside_eV": 3.721, "vacuum_level_change_on_adding_sheet_eV": 0.19, "rigid_work_of_separation_J_per_m2": 0.857, "spacing_between_outer_planes_A": 2.799}, "cells": [{"contact_thickness": "4 planes", "contact_strains": [0.0125, -0.0258], "area_A2": 98.75, "weight": 0.5, "values": {"electron_barrier_eV": 0.304, "hole_barrier_eV": 1.801, "work_function_of_slab_underside_eV": 3.709, "vacuum_level_change_on_adding_sheet_eV": 0.22, "rigid_work_of_separation_J_per_m2": 0.823, "spacing_between_outer_planes_A": 2.826}, "largest_force_eV_per_A": 0.018, "structure_from_learned_potential": {"cell_A": [[0.0, 6.165, 0.0], [-16.017, -3.083, 0.0], [0.0, 0.0, 24.991]], "symbols": ["As", "As", "As", "As", "As", "As", "As", "As", "As", "As", "As", "As", "As", "As", "As", "As", "As", "As", "Nb", "Nb", "Nb", "Nb", "Nb", "Nb", "Nb", "Nb", "Nb", "Nb", "C", "C", "C", "C", "C", "C", "C", "C", "C", "C", "Nb", "Nb", "Nb", "Nb", "Nb", "Nb", "Nb", "Nb", "Nb", "Nb", "C", "C", "C", "C", "C", "C", "C", "C", "C", "C", "Nb", "Nb", "Nb", "Nb", "Nb", "Nb", "Nb", "Nb", "Nb", "Nb", "C", "C", "C", "C", "C", "C", "C", "C", "C", "C", "Nb", "Nb", "Nb", "Nb", "Nb", "Nb", "Nb", "Nb", "Nb", "Nb", "C", "C", "C", "C", "C", "C", "C", "C", "C", "C"], "positions_A": [[-28.837, 3.182, 16.561], [-27.08, 4.153, 17.991], [-25.327, 3.153, 16.601], [-23.565, 4.191, 17.979], [-26.912, 6.195, 16.608], [-25.156, 7.279, 17.976], [-21.829, 3.154, 16.602], [-20.058, 4.206, 17.978], [-23.339, 6.23, 16.614], [-21.599, 7.287, 17.979], [-18.315, 3.149, 16.613], [-16.504, 4.199, 17.977], [-19.826, 6.237, 16.602], [-18.093, 7.274, 17.978], [-14.746, 3.116, 16.607], [-12.821, 4.165, 17.837], [-16.33, 6.236, 16.6], [-14.579, 7.237, 17.988], [0.045, -0.002, 13.681], [-3.148, -0.001, 13.706], [-6.364, 0.0, 13.719], [-9.59, 0.003, 13.724], [-12.816, 0.006, 13.724], [-0.024, 3.085, 13.724], [-3.25, 3.083, 13.719], [-6.466, 3.081, 13.705], [-9.658, 3.08, 13.679], [-12.815, 3.082, 13.647], [-14.405, -1.539, 13.863], [-1.589, 1.542, 13.868], [-4.804, 1.54, 13.876], [-8.019, 1.538, 13.873], [-11.222, 1.538, 13.862], [-14.41, 1.537, 13.863], [-1.596, 4.62, 13.873], [-4.812, 4.622, 13.875], [-8.026, -1.54, 13.868], [-11.226, -1.539, 13.863], [-14.416, 1.541, 11.53], [-1.602, 4.624, 11.53], [-4.805, 4.624, 11.53], [-8.009, -1.541, 11.53], [-11.212, -1.541, 11.53], [-14.416, -1.541, 11.53], [-1.602, 1.541, 11.53], [-4.805, 1.541, 11.53], [-8.009, 1.541, 11.53], [-11.212, 1.541, 11.53], [-12.814, 3.082, 11.594], [0.0, 0.0, 11.594], [-3.204, 0.0, 11.594], [-6.407, 0.0, 11.594], [-9.61, 0.0, 11.594], [-12.814, 0.0, 11.594], [0.0, 3.082, 11.594], [-3.204, 3.082, 11.594], [-6.407, 3.082, 11.594], [-9.61, 3.082, 11.594], [-12.814, 0.0, 9.377], [0.0, 3.082, 9.377], [-3.204, 3.082, 9.377], [-6.407, 3.082, 9.377], [-9.61, 3.082, 9.377], [-12.814, 3.082, 9.377], [0.0, 0.0, 9.377], [-3.204, 0.0, 9.377], [-6.407, 0.0, 9.377], [-9.61, 0.0, 9.377], [-11.212, 1.541, 9.281], [-14.416, 1.541, 9.281], [-1.602, 4.624, 9.281], [-4.805, 4.624, 9.281], [-8.009, -1.541, 9.281], [-11.212, -1.541, 9.281], [-14.416, -1.541, 9.281], [-1.602, 1.541, 9.281], [-4.805, 1.541, 9.281], [-8.009, 1.541, 9.281], [-11.212, -1.541, 7.215], [-14.416, -1.541, 7.215], [-1.602, 1.541, 7.215], [-4.805, 1.541, 7.215], [-8.009, 1.541, 7.215], [-11.212, 1.541, 7.215], [-14.416, 1.541, 7.215], [-1.602, 4.624, 7.215], [-4.805, 4.624, 7.215], [-8.009, -1.541, 7.215], [-9.61, 0.0, 7.0], [-12.814, 0.0, 7.0], [0.0, 3.082, 7.0], [-3.204, 3.082, 7.0], [-6.407, 3.082, 7.0], [-9.61, 3.082, 7.0], [-12.814, 3.082, 7.0], [0.0, 0.0, 7.0], [-3.204, 0.0, 7.0], [-6.407, 0.0, 7.0]]}, "structure_after_dft": {"cell_A": [[0.0, 6.165, 0.0], [-16.017, -3.083, 0.0], [0.0, 0.0, 24.991]], "symbols": ["As", "As", "As", "As", "As", "As", "As", "As", "As", "As", "As", "As", "As", "As", "As", "As", "As", "As", "Nb", "Nb", "Nb", "Nb", "Nb", "Nb", "Nb", "Nb", "Nb", "Nb", "C", "C", "C", "C", "C", "C", "C", "C", "C", "C", "Nb", "Nb", "Nb", "Nb", "Nb", "Nb", "Nb", "Nb", "Nb", "Nb", "C", "C", "C", "C", "C", "C", "C", "C", "C", "C", "Nb", "Nb", "Nb", "Nb", "Nb", "Nb", "Nb", "Nb", "Nb", "Nb", "C", "C", "C", "C", "C", "C", "C", "C", "C", "C", "Nb", "Nb", "Nb", "Nb", "Nb", "Nb", "Nb", "Nb", "Nb", "Nb", "C", "C", "C", "C", "C", "C", "C", "C", "C", "C"], "positions_A": [[-28.835, 3.123, 16.587], [-27.068, 4.114, 17.969], [-25.319, 3.115, 16.587], [-23.542, 4.132, 17.954], [-26.996, 6.16, 16.584], [-25.213, 7.228, 17.94], [-21.8, 3.108, 16.581], [-20.012, 4.145, 17.945], [-23.397, 6.177, 16.582], [-21.642, 7.227, 17.944], [-18.257, 3.096, 16.582], [-16.441, 4.146, 17.941], [-19.854, 6.19, 16.58], [-18.111, 7.216, 17.954], [-14.66, 3.078, 16.584], [-12.818, 4.14, 17.916], [-16.334, 6.198, 16.586], [-14.585, 7.197, 17.969], [0.033, -0.004, 13.681], [-3.157, -0.002, 13.702], [-6.369, -0.0, 13.714], [-9.592, 0.002, 13.718], [-12.814, 0.004, 13.717], [-0.018, 3.084, 13.718], [-3.241, 3.082, 13.714], [-6.453, 3.08, 13.702], [-9.643, 3.078, 13.681], [-12.814, 3.079, 13.665], [-14.411, -1.54, 13.814], [-1.595, 1.54, 13.816], [-4.804, 1.538, 13.818], [-8.014, 1.536, 13.814], [-11.216, 1.536, 13.807], [-14.412, 1.536, 13.808], [-1.597, 4.619, 13.814], [-4.807, 4.62, 13.818], [-8.015, -1.542, 13.816], [-11.216, -1.54, 13.814], [-14.416, 1.541, 11.519], [-1.602, 4.624, 11.519], [-4.805, 4.624, 11.519], [-8.009, -1.541, 11.519], [-11.212, -1.541, 11.519], [-14.416, -1.541, 11.519], [-1.602, 1.541, 11.519], [-4.805, 1.541, 11.519], [-8.009, 1.541, 11.519], [-11.212, 1.541, 11.519], [-12.814, 3.082, 11.61], [0.0, 0.0, 11.61], [-3.204, 0.0, 11.61], [-6.407, 0.0, 11.61], [-9.61, 0.0, 11.61], [-12.814, 0.0, 11.61], [0.0, 3.082, 11.61], [-3.204, 3.082, 11.61], [-6.407, 3.082, 11.61], [-9.61, 3.082, 11.61], [-12.814, 0.0, 9.4], [0.0, 3.082, 9.4], [-3.204, 3.082, 9.4], [-6.407, 3.082, 9.4], [-9.61, 3.082, 9.4], [-12.814, 3.082, 9.4], [0.0, 0.0, 9.4], [-3.204, 0.0, 9.4], [-6.407, 0.0, 9.4], [-9.61, 0.0, 9.4], [-11.212, 1.541, 9.262], [-14.416, 1.541, 9.262], [-1.602, 4.624, 9.262], [-4.805, 4.624, 9.262], [-8.009, -1.541, 9.262], [-11.212, -1.541, 9.262], [-14.416, -1.541, 9.262], [-1.602, 1.541, 9.262], [-4.805, 1.541, 9.262], [-8.009, 1.541, 9.262], [-11.212, -1.541, 7.216], [-14.416, -1.541, 7.216], [-1.602, 1.541, 7.216], [-4.805, 1.541, 7.216], [-8.009, 1.541, 7.216], [-11.212, 1.541, 7.216], [-14.416, 1.541, 7.216], [-1.602, 4.624, 7.216], [-4.805, 4.624, 7.216], [-8.009, -1.541, 7.216], [-9.61, 0.0, 7.042], [-12.814, 0.0, 7.042], [0.0, 3.082, 7.042], [-3.204, 3.082, 7.042], [-6.407, 3.082, 7.042], [-9.61, 3.082, 7.042], [-12.814, 3.082, 7.042], [0.0, 0.0, 7.042], [-3.204, 0.0, 7.042], [-6.407, 0.0, 7.042]]}}, {"contact_thickness": "5 planes", "contact_strains": [0.0125, -0.0258], "area_A2": 98.75, "weight": 0.5, "values": {"electron_barrier_eV": 0.275, "hole_barrier_eV": 1.83, "work_function_of_slab_underside_eV": 3.733, "vacuum_level_change_on_adding_sheet_eV": 0.161, "rigid_work_of_separation_J_per_m2": 0.891, "spacing_between_outer_planes_A": 2.773}, "largest_force_eV_per_A": 0.012, "structure_from_learned_potential": {"cell_A": [[0.0, 6.165, 0.0], [-16.017, -3.083, 0.0], [0.0, 0.0, 27.231]], "symbols": ["As", "As", "As", "As", "As", "As", "As", "As", "As", "As", "As", "As", "As", "As", "As", "As", "As", "As", "Nb", "Nb", "Nb", "Nb", "Nb", "Nb", "Nb", "Nb", "Nb", "Nb", "C", "C", "C", "C", "C", "C", "C", "C", "C", "C", "Nb", "Nb", "Nb", "Nb", "Nb", "Nb", "Nb", "Nb", "Nb", "Nb", "C", "C", "C", "C", "C", "C", "C", "C", "C", "C", "Nb", "Nb", "Nb", "Nb", "Nb", "Nb", "Nb", "Nb", "Nb", "Nb", "C", "C", "C", "C", "C", "C", "C", "C", "C", "C", "Nb", "Nb", "Nb", "Nb", "Nb", "Nb", "Nb", "Nb", "Nb", "Nb", "C", "C", "C", "C", "C", "C", "C", "C", "C", "C", "Nb", "Nb", "Nb", "Nb", "Nb", "Nb", "Nb", "Nb", "Nb", "Nb", "C", "C", "C", "C", "C", "C", "C", "C", "C", "C"], "positions_A": [[-25.936, 0.068, 18.85], [-24.182, 1.07, 20.231], [-22.424, 0.101, 18.798], [-20.666, 1.074, 20.225], [-24.36, 3.112, 18.845], [-22.415, 4.158, 20.053], [-18.911, 0.069, 18.844], [-17.154, 1.112, 20.225], [-20.473, 3.113, 18.838], [-18.732, 4.198, 20.221], [-15.418, 0.07, 18.853], [-13.648, 1.123, 20.231], [-16.916, 3.149, 18.86], [-15.181, 4.204, 20.23], [-11.906, 0.065, 18.864], [-10.092, 1.114, 20.227], [-13.409, 3.153, 18.854], [-11.678, 4.192, 20.23], [-0.057, -0.003, 15.968], [-3.252, -0.004, 15.944], [-6.409, -0.002, 15.907], [-9.566, -0.004, 15.943], [-12.76, -0.003, 15.967], [0.043, 3.081, 15.98], [-3.181, 3.083, 15.986], [-6.409, 3.088, 15.985], [-9.635, 3.083, 15.986], [-12.859, 3.081, 15.98], [-14.422, -1.544, 16.136], [-1.618, 1.541, 16.129], [-4.821, 1.544, 16.122], [-7.998, 1.543, 16.122], [-11.2, 1.541, 16.128], [-14.414, 1.539, 16.136], [-1.612, 4.619, 16.134], [-4.816, 4.619, 16.123], [-8.003, -1.547, 16.122], [-11.207, -1.547, 16.133], [-14.416, 1.541, 13.82], [-1.602, 4.624, 13.82], [-4.805, 4.624, 13.82], [-8.009, -1.541, 13.82], [-11.212, -1.541, 13.82], [-14.416, -1.541, 13.82], [-1.602, 1.541, 13.82], [-4.805, 1.541, 13.82], [-8.009, 1.541, 13.82], [-11.212, 1.541, 13.82], [-12.814, 3.082, 13.831], [0.0, 0.0, 13.831], [-3.204, 0.0, 13.831], [-6.407, 0.0, 13.831], [-9.61, 0.0, 13.831], [-12.814, 0.0, 13.831], [0.0, 3.082, 13.831], [-3.204, 3.082, 13.831], [-6.407, 3.082, 13.831], [-9.61, 3.082, 13.831], [-12.814, 0.0, 11.556], [0.0, 3.082, 11.556], [-3.204, 3.082, 11.556], [-6.407, 3.082, 11.556], [-9.61, 3.082, 11.556], [-12.814, 3.082, 11.556], [0.0, 0.0, 11.556], [-3.204, 0.0, 11.556], [-6.407, 0.0, 11.556], [-9.61, 0.0, 11.556], [-11.212, 1.541, 11.581], [-14.416, 1.541, 11.581], [-1.602, 4.624, 11.581], [-4.805, 4.624, 11.581], [-8.009, -1.541, 11.581], [-11.212, -1.541, 11.581], [-14.416, -1.541, 11.581], [-1.602, 1.541, 11.581], [-4.805, 1.541, 11.581], [-8.009, 1.541, 11.581], [-11.212, -1.541, 9.357], [-14.416, -1.541, 9.357], [-1.602, 1.541, 9.357], [-4.805, 1.541, 9.357], [-8.009, 1.541, 9.357], [-11.212, 1.541, 9.357], [-14.416, 1.541, 9.357], [-1.602, 4.624, 9.357], [-4.805, 4.624, 9.357], [-8.009, -1.541, 9.357], [-9.61, 0.0, 9.294], [-12.814, 0.0, 9.294], [0.0, 3.082, 9.294], [-3.204, 3.082, 9.294], [-6.407, 3.082, 9.294], [-9.61, 3.082, 9.294], [-12.814, 3.082, 9.294], [0.0, 0.0, 9.294], [-3.204, 0.0, 9.294], [-6.407, 0.0, 9.294], [-9.61, 3.082, 7.219], [-12.814, 3.082, 7.219], [0.0, 0.0, 7.219], [-3.204, 0.0, 7.219], [-6.407, 0.0, 7.219], [-9.61, 0.0, 7.219], [-12.814, 0.0, 7.219], [0.0, 3.082, 7.219], [-3.204, 3.082, 7.219], [-6.407, 3.082, 7.219], [-8.009, -1.541, 7.0], [-11.212, -1.541, 7.0], [-14.416, -1.541, 7.0], [-1.602, 1.541, 7.0], [-4.805, 1.541, 7.0], [-8.009, 1.541, 7.0], [-11.212, 1.541, 7.0], [-14.416, 1.541, 7.0], [-1.602, 4.624, 7.0], [-4.805, 4.624, 7.0]]}, "structure_after_dft": {"cell_A": [[0.0, 6.165, 0.0], [-16.017, -3.083, 0.0], [0.0, 0.0, 27.231]], "symbols": ["As", "As", "As", "As", "As", "As", "As", "As", "As", "As", "As", "As", "As", "As", "As", "As", "As", "As", "Nb", "Nb", "Nb", "Nb", "Nb", "Nb", "Nb", "Nb", "Nb", "Nb", "C", "C", "C", "C", "C", "C", "C", "C", "C", "C", "Nb", "Nb", "Nb", "Nb", "Nb", "Nb", "Nb", "Nb", "Nb", "Nb", "C", "C", "C", "C", "C", "C", "C", "C", "C", "C", "Nb", "Nb", "Nb", "Nb", "Nb", "Nb", "Nb", "Nb", "Nb", "Nb", "C", "C", "C", "C", "C", "C", "C", "C", "C", "C", "Nb", "Nb", "Nb", "Nb", "Nb", "Nb", "Nb", "Nb", "Nb", "Nb", "C", "C", "C", "C", "C", "C", "C", "C", "C", "C", "Nb", "Nb", "Nb", "Nb", "Nb", "Nb", "Nb", "Nb", "Nb", "Nb", "C", "C", "C", "C", "C", "C", "C", "C", "C", "C"], "positions_A": [[-25.936, 0.016, 18.819], [-24.186, 1.009, 20.205], [-22.42, 0.032, 18.808], [-20.653, 1.009, 20.205], [-24.289, 3.052, 18.808], [-22.418, 4.114, 20.105], [-18.904, 0.015, 18.819], [-17.131, 1.036, 20.192], [-20.546, 3.053, 18.809], [-18.774, 4.131, 20.172], [-15.392, 0.008, 18.814], [-13.612, 1.05, 20.181], [-16.961, 3.08, 18.818], [-15.209, 4.132, 20.181], [-11.859, -0.004, 18.818], [-10.045, 1.048, 20.172], [-13.429, 3.092, 18.814], [-11.69, 4.118, 20.193], [-0.067, -0.002, 15.986], [-3.252, -0.003, 15.962], [-6.407, 0.002, 15.936], [-9.562, -0.003, 15.961], [-12.747, -0.001, 15.986], [0.055, 3.082, 15.997], [-3.175, 3.082, 15.998], [-6.407, 3.088, 15.996], [-9.638, 3.082, 15.998], [-12.869, 3.082, 15.997], [-14.417, -1.547, 16.105], [-1.611, 1.536, 16.107], [-4.812, 1.539, 16.107], [-8.003, 1.539, 16.106], [-11.203, 1.537, 16.107], [-14.414, 1.536, 16.105], [-1.608, 4.619, 16.098], [-4.811, 4.621, 16.089], [-8.002, -1.544, 16.089], [-11.205, -1.546, 16.098], [-14.416, 1.541, 13.839], [-1.602, 4.624, 13.839], [-4.805, 4.624, 13.839], [-8.009, -1.541, 13.839], [-11.212, -1.541, 13.839], [-14.416, -1.541, 13.839], [-1.602, 1.541, 13.839], [-4.805, 1.541, 13.839], [-8.009, 1.541, 13.839], [-11.212, 1.541, 13.839], [-12.814, 3.082, 13.828], [0.0, 0.0, 13.828], [-3.204, 0.0, 13.828], [-6.407, 0.0, 13.828], [-9.61, 0.0, 13.828], [-12.814, 0.0, 13.828], [0.0, 3.082, 13.828], [-3.204, 3.082, 13.828], [-6.407, 3.082, 13.828], [-9.61, 3.082, 13.828], [-12.814, 0.0, 11.577], [0.0, 3.082, 11.577], [-3.204, 3.082, 11.577], [-6.407, 3.082, 11.577], [-9.61, 3.082, 11.577], [-12.814, 3.082, 11.577], [0.0, 0.0, 11.577], [-3.204, 0.0, 11.577], [-6.407, 0.0, 11.577], [-9.61, 0.0, 11.577], [-11.212, 1.541, 11.586], [-14.416, 1.541, 11.586], [-1.602, 4.624, 11.586], [-4.805, 4.624, 11.586], [-8.009, -1.541, 11.586], [-11.212, -1.541, 11.586], [-14.416, -1.541, 11.586], [-1.602, 1.541, 11.586], [-4.805, 1.541, 11.586], [-8.009, 1.541, 11.586], [-11.212, -1.541, 9.354], [-14.416, -1.541, 9.354], [-1.602, 1.541, 9.354], [-4.805, 1.541, 9.354], [-8.009, 1.541, 9.354], [-11.212, 1.541, 9.354], [-14.416, 1.541, 9.354], [-1.602, 4.624, 9.354], [-4.805, 4.624, 9.354], [-8.009, -1.541, 9.354], [-9.61, 0.0, 9.324], [-12.814, 0.0, 9.324], [0.0, 3.082, 9.324], [-3.204, 3.082, 9.324], [-6.407, 3.082, 9.324], [-9.61, 3.082, 9.324], [-12.814, 3.082, 9.324], [0.0, 0.0, 9.324], [-3.204, 0.0, 9.324], [-6.407, 0.0, 9.324], [-9.61, 3.082, 7.224], [-12.814, 3.082, 7.224], [0.0, 0.0, 7.224], [-3.204, 0.0, 7.224], [-6.407, 0.0, 7.224], [-9.61, 0.0, 7.224], [-12.814, 0.0, 7.224], [0.0, 3.082, 7.224], [-3.204, 3.082, 7.224], [-6.407, 3.082, 7.224], [-8.009, -1.541, 7.043], [-11.212, -1.541, 7.043], [-14.416, -1.541, 7.043], [-1.602, 1.541, 7.043], [-4.805, 1.541, 7.043], [-8.009, 1.541, 7.043], [-11.212, 1.541, 7.043], [-14.416, 1.541, 7.043], [-1.602, 4.624, 7.043], [-4.805, 4.624, 7.043]]}}], "notes_on_the_results": {"notes": ["some of the sheet's atoms lie about a bond's length from the contact's, so mixed states may lie in its gap"]}, "run_times": ["starting structure from the learned potential PET-MAD, 2 runs (98 to 118 atoms): 53 to 69 s each on 16 vCPUs (AMD EPYC, Intel Xeon).", "r²SCAN+rVV10 relaxation in our DFT code, 2 runs (98 to 118 atoms): 307 to 366 s each on 60 vCPUs (AMD EPYC).", "r²SCAN+rVV10 single point in our DFT code, 2 runs (98 to 118 atoms): 147 to 227 s each on 60 vCPUs (AMD EPYC, Intel Xeon).", "r²SCAN+rVV10 single points on the whole and its two parts in our DFT code, 2 runs (98 to 118 atoms): 196 to 263 s each on 60 vCPUs (AMD EPYC, Intel Xeon)."]}